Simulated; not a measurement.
{"material": "CdI₂-type CaCl₂ on InSe, antiparallel", "series": ["One layer on InSe, antiparallel, on a common lattice: the upper layer changes", "CdI₂-type CaCl₂ on one layer, antiparallel, on a common lattice: the lower layer changes"], "method": "Plane-wave PAW DFT in VASP, with static nuclei and a dipole correction, for a free-standing stack. It's relaxed in r²SCAN+rVV10 at 380 eV and 9×9 k-points, and again in each of rev-vdW-DF2, optB86b-vdW and LDA, on that method's own lattice. The layers are strained to one lattice, at which their tensions cancel, so there is no moiré. HSE06-D3(BJ) gives single points on the r²SCAN+rVV10 structures, at 350 eV and 6×6 k-points. Levels are generalised Kohn–Sham ones, on the mesh and the lines of symmetry, or for HSE06 on its mesh and at the main method's edges and valleys. Spin–orbit coupling is left out unless it's named, and starts with spin were tried in r²SCAN+rVV10. Each layer's type of structure is assumed, and it may never have been made in that form. The whole upper layer is shifted along the cell's long diagonal, and at each shift only its mean place in the plane is held. Each stacking keeps its symmetry, which in the hollows is threefold. Barriers and stresses are read from a Fourier series through those energies and slopes. Real bilayers switch by moving their walls, so the barrier gives no coercive field. The FFT grids are set by hand, so that compared runs share them, and VASP warns wherever one is under its accurate size.", "definitions": "In the eclipsed stacking the facing anions lie over each other, and the hollow ones are a third and two thirds of the cell's long diagonal from it. A stacking's letters are its planes' sites from the bottom, with capitals for the anions and a space between layers. Two layers are parallel if the sites run the same way from the first plane of each to its second. The binding energy is against the layers alone on the same lattice, per area of one interface, and a spacing is between the facing planes of atoms. The potential's step is the electrostatic potential in the vacuum above less that below, and so is positive where the dipole points up. An electron's vacuum level is that much higher below than above. The polarisation is the dipole per area, which is ε₀ times the step. The moved electrons are those that cross the middle of a gap as the layers are put together.", "known_errors": ["Against measurements, r²SCAN+rVV10's mean absolute error, as a share of their mean, is 16% for the steps of BN's and four dichalcogenides' parallel stacks of 2 to 6 layers (chiefly Wang et al., arXiv:2108.07659, and Cao et al., arXiv:2407.20303; 14 values, mostly too low; 18% in changes between like cases, with 13 of 16 the right way; mark met); 2.8% for a BN bilayer's steps up to 1.7 GPa (arXiv:2609.30491; 5 values, mostly too high; 13% in changes between like cases, with 10 of 10 the right way; mark met); 6% for the splittings at K between the layers of WSe₂ (2 values; 36% in changes between like cases, with 1 of 1 the right way; mark met); 7% for bilayers' shear modes (10 values, mostly too low; 29% in changes between like cases, with 4 of 4 the right way; mark met); 6% for their breathing modes (7 values, mostly too low; 48% in changes between like cases, with 5 of 5 the right way; mark met); 51% for a shear wall's width in WS₂ (Weston et al., arXiv:1911.12664, who don't define it; 1 value, too high; mark missed); 0.3% for hexagonal layers' lattice constants, against their bulk crystals' (11 values, mostly too high; 2.2% in changes between like cases, with 53 of 53 the right way; mark met); 1.6% for the distances between layers' middles, against their bulk crystals' (13 values, mostly too high; 3.4% in changes between like cases, with 67 of 67 the right way; mark met). The marks are our own, and were set beforehand.", "Barriers and binding energies weren't checked against measurements. In an early sample of these bilayers, the bridge's energy differs from the RPA's by 6% (40 cases, and 30% at worst) in r²SCAN+rVV10, and by 77% (40 cases, mostly above, and 124% at worst) in HSE06-D3(BJ). Neither the RPA nor HSE06-D3(BJ) has its own spacings, on which that energy depends steeply.", "The LDA has no long-range dispersion. Its binding energies in an early sample of bilayers differ from r²SCAN+rVV10's by 34% (144 cases, mostly below, and 50% at worst).", "In an early sample, Quantum ESPRESSO differs from VASP by 7% (47 cases, mostly below, and at worst −9.9 against +1.9 mV) in the step, and 11% (56 cases, mostly below, and 18% at worst) in the bridge's energy. Each such percentage is the sum of the differences' sizes over the sum of the values'. A later case can differ by more than the sample's worst.", "A Janus layer's own step differs between the codes through Quantum ESPRESSO's potentials, which were made for PBE. In one MoSSe layer its step is 11% under VASP's with PseudoDojo's and 5% over with SG15's, while harder potentials move VASP's by under 2%.", "Band edges and gaps weren't checked against measurements. These methods' gaps, HSE06's included, are usually under a free layer's quasiparticle gap."], "layers_from_the_bottom": [{"layer": "InSe", "structure": "of GaSe's type", "r²SCAN+rVV10": {"own_lattice_constant_A": 4.005, "strain_percent": 0.52, "size_of_its_own_step_V": 0.0}}, {"layer": "CdI₂-type CaCl₂", "structure": "octahedral (T)", "r²SCAN+rVV10": {"own_lattice_constant_A": 4.075, "strain_percent": -1.2, "size_of_its_own_step_V": 0.0}}], "symmetry": "The two hollow stackings aren't related by symmetry, so they can differ in energy, and their dipoles needn't be opposite.", "lattice_constant_A": {"r²SCAN+rVV10": 4.026, "rev-vdW-DF2": 4.048, "optB86b-vdW": 4.036, "LDA": 3.962}, "binding_energy_in_the_lower_hollow_meV_per_A2": {"r²SCAN+rVV10": 11.62, "LDA": 7.89}, "stackings": {"first hollow": {"sites": "AbbA BaC", "spacing_A": {"r²SCAN+rVV10": 3.077, "rev-vdW-DF2": 3.052, "optB86b-vdW": 3.043, "LDA": 2.89}, "potential's_step_mV": {"r²SCAN+rVV10": 43.1, "rev-vdW-DF2": 47.2, "optB86b-vdW": 50.9, "LDA": 49.0, "HSE06-D3(BJ)": 35.4}, "upward_force_left_on_the_upper_layer_eV_per_A_per_cell": {"HSE06-D3(BJ)": -0.058}, "electrons_moved_up_1e12_per_cm2": {"r²SCAN+rVV10": [-1.04]}, "shear_mode_of_rigid_layers_per_cm": {"r²SCAN+rVV10": 18.4, "rev-vdW-DF2": 17.6, "optB86b-vdW": 18.0, "LDA": 19.6}, "breathing_mode_of_rigid_layers_per_cm": {"r²SCAN+rVV10": 33.0, "rev-vdW-DF2": 32.0, "optB86b-vdW": 32.7, "LDA": 34.9}, "gap_eV": {"r²SCAN+rVV10": 1.971, "rev-vdW-DF2": 1.475, "rev-vdW-DF2 with spin–orbit coupling": 1.445, "optB86b-vdW": 1.55, "LDA": 1.671, "HSE06": 2.341}, "valence_and_conduction_edges_against_the_vacuum_above_eV": {"r²SCAN+rVV10": [-6.171, -4.199], "rev-vdW-DF2": [-6.09, -4.616], "rev-vdW-DF2 with spin–orbit coupling": [-6.054, -4.608], "optB86b-vdW": [-6.064, -4.514], "LDA": [-6.101, -4.43], "HSE06": [-6.413, -4.072]}, "their_places": {"r²SCAN+rVV10": ["0.22 of the way from Γ to K, with 97% and 3% on the layers from the bottom", "Γ, with 98% and 2% on the layers from the bottom"], "rev-vdW-DF2 with spin–orbit coupling": ["0.19 of the way from Γ to K, with 96% and 4% on the layers from the bottom", "Γ, with 97% and 3% on the layers from the bottom"], "HSE06": ["0.22 of the way from Γ to K, with 98% and 2% on the layers from the bottom", "Γ, with 98% and 2% on the layers from the bottom"]}}, "second hollow": {"sites": "AbbA CbA", "energy_over_the_first_hollow_meV_per_cell": {"r²SCAN+rVV10": 6.39, "optB86b-vdW": 3.77, "LDA": 7.01, "HSE06-D3(BJ)": 3.5}, "spacing_A": {"r²SCAN+rVV10": 3.085, "rev-vdW-DF2": 3.047, "optB86b-vdW": 3.041, "LDA": 2.891}, "potential's_step_mV": {"r²SCAN+rVV10": 107.8, "rev-vdW-DF2": 128.5, "optB86b-vdW": 130.0, "LDA": 155.9, "HSE06-D3(BJ)": 98.3}, "upward_force_left_on_the_upper_layer_eV_per_A_per_cell": {"HSE06-D3(BJ)": -0.062}, "electrons_moved_up_1e12_per_cm2": {"r²SCAN+rVV10": [-2.48]}, "shear_mode_of_rigid_layers_per_cm": {"r²SCAN+rVV10": 17.2, "rev-vdW-DF2": 17.1, "optB86b-vdW": 17.5, "LDA": 18.5}, "breathing_mode_of_rigid_layers_per_cm": {"r²SCAN+rVV10": 31.5, "rev-vdW-DF2": 30.9, "optB86b-vdW": 31.6, "LDA": 32.9}, "gap_eV": {"r²SCAN+rVV10": 1.953, "rev-vdW-DF2": 1.456, "rev-vdW-DF2 with spin–orbit coupling": 1.428, "optB86b-vdW": 1.531, "LDA": 1.647, "HSE06": 2.324}, "valence_and_conduction_edges_against_the_vacuum_above_eV": {"r²SCAN+rVV10": [-6.102, -4.149], "rev-vdW-DF2": [-6.005, -4.549], "rev-vdW-DF2 with spin–orbit coupling": [-5.969, -4.541], "optB86b-vdW": [-5.981, -4.449], "LDA": [-5.989, -4.342], "HSE06": [-6.346, -4.022]}, "their_places": {"r²SCAN+rVV10": ["0.22 of the way from Γ to K, with 97% and 3% on the layers from the bottom", "Γ, with 98% and 2% on the layers from the bottom"], "rev-vdW-DF2 with spin–orbit coupling": ["0.19 of the way from Γ to K, with 96% and 4% on the layers from the bottom", "Γ, with 97% and 3% on the layers from the bottom"], "HSE06": ["0.22 of the way from Γ to K, with 98% and 2% on the layers from the bottom", "Γ, with 98% and 2% on the layers from the bottom"]}}, "bridge": {"sites": "midway between the hollows", "energy_over_the_first_hollow_meV_per_cell": {"r²SCAN+rVV10": 19.43, "LDA": 19.96, "HSE06-D3(BJ)": 25.49}, "spacing_A": {"r²SCAN+rVV10": 3.23, "LDA": 3.055}, "potential's_step_mV": {"r²SCAN+rVV10": 72.4, "LDA": 100.5, "HSE06-D3(BJ)": 67.2}, "upward_force_left_on_the_upper_layer_eV_per_A_per_cell": {"HSE06-D3(BJ)": -0.062}}, "eclipsed": {"sites": "AbbA AcB", "energy_over_the_first_hollow_meV_per_cell": {"r²SCAN+rVV10": 72.2, "optB86b-vdW": 74.83, "LDA": 62.11, "HSE06-D3(BJ)": 105.15}, "spacing_A": {"r²SCAN+rVV10": 3.821, "rev-vdW-DF2": 3.772, "optB86b-vdW": 3.748, "LDA": 3.659}, "potential's_step_mV": {"r²SCAN+rVV10": 49.4, "rev-vdW-DF2": 72.7, "optB86b-vdW": 80.6, "LDA": 72.9, "HSE06-D3(BJ)": 53.8}, "upward_force_left_on_the_upper_layer_eV_per_A_per_cell": {"HSE06-D3(BJ)": -0.054}}}, "sliding_between_the_hollows": {"change_in_the_step_from_the_first_to_the_second_mV": {"r²SCAN+rVV10": 64.7, "rev-vdW-DF2": 81.3, "optB86b-vdW": 79.1, "LDA": 106.8, "HSE06-D3(BJ)": 62.9}, "half_the_change_in_polarisation_pC_per_m": {"r²SCAN+rVV10": 0.287, "rev-vdW-DF2": 0.36, "optB86b-vdW": 0.35, "LDA": 0.473, "HSE06-D3(BJ)": 0.278}, "methods_agree_on_that_change's_sign": "yes", "methods_agree_on_the_lower_hollow": "yes", "barrier_from_the_lower_hollow_meV_per_cell": {"r²SCAN+rVV10": 19.62, "LDA": 20.21}, "barrier_from_the_lower_hollow_meV_per_A2": {"r²SCAN+rVV10": 1.398, "LDA": 1.487}, "barrier_from_the_higher_hollow_meV_per_cell": {"r²SCAN+rVV10": 13.23, "LDA": 13.2}, "largest_shear_stress_out_of_the_lower_hollow_MPa": {"r²SCAN+rVV10": 286.0, "optB86b-vdW": 273.0, "LDA": 308.0}}, "r²SCAN+rVV10_along_the_long_diagonal": {"shift_from_the_eclipsed_stacking_A": [0.0, 1.162, 2.324, 2.905, 3.487, 4.068, 4.649, 5.811], "energy_meV_per_cell": [72.2, 48.4, 0.0, 10.46, 19.43, 14.81, 6.39, 49.74], "spacing_A": [3.821, 3.526, 3.077, 3.157, 3.23, 3.167, 3.085, 3.536], "potential's_step_mV": [49.4, 54.7, 43.1, 54.4, 72.4, 94.3, 107.8, 63.0]}, "r²SCAN+rVV10_structure_in_the_first_hollow": {"cell_A": [[3.4865, -2.0129, 0.0], [3.4865, 2.0129, 0.0], [0.0, 0.0, 26.0]], "fractional_positions": {"Se": "0.0000 0.0000 0.2839; 0.0000 0.0000 0.4886", "In": "0.3333 0.3333 0.3327; 0.3333 0.3333 0.4400", "Cl": "0.3333 0.3333 0.6070; 0.6667 0.6667 0.7173", "Ca": "0.0000 0.0000 0.6620"}}, "run_times": ["r²SCAN+rVV10 relaxation in VASP, 13 runs (3 to 7 atoms): 72 to 864 s each on 8 vCPUs (AMD EPYC, Intel Xeon).", "r²SCAN+rVV10 relaxation in VASP, 8 runs (4 to 7 atoms): 197 to 1,510 s each on 16 vCPUs (AMD EPYC, Intel Xeon).", "r²SCAN+rVV10 single point and bands in VASP, 2 runs (7 atoms): 306 to 525 s each on 16 vCPUs (AMD EPYC).", "r²SCAN+rVV10 single points in VASP, 2 runs (7 atoms): 509 to 513 s each on 8 vCPUs (AMD EPYC).", "rev-vdW-DF2 relaxation in VASP, 18 runs (3 to 7 atoms): 38 to 614 s each on 8 vCPUs (AMD EPYC, Intel Xeon).", "rev-vdW-DF2 single point and bands in VASP, 2 runs (7 atoms): 127 to 323 s each on 8 vCPUs (AMD EPYC).", "rev-vdW-DF2 single point and bands with spin–orbit coupling in VASP, 2 runs (7 atoms): 594 to 884 s each on 16 vCPUs (AMD EPYC, Intel Xeon).", "rev-vdW-DF2 single points in VASP, 2 runs (7 atoms): 229 to 350 s each on 8 vCPUs (AMD EPYC, Intel Xeon).", "optB86b-vdW relaxation in VASP, 18 runs (3 to 7 atoms): 36 to 612 s each on 8 vCPUs (AMD EPYC, Intel Xeon).", "optB86b-vdW single point and bands in VASP, 2 runs (7 atoms): 140 to 195 s each on 8 vCPUs (AMD EPYC, Intel Xeon).", "optB86b-vdW single points in VASP, 2 runs (7 atoms): 247 to 381 s each on 8 vCPUs (AMD EPYC, Intel Xeon).", "LDA relaxation in VASP, 18 runs (3 to 7 atoms): 17 to 470 s each on 8 vCPUs (AMD EPYC, Intel Xeon).", "LDA single point and bands in VASP, 2 runs (7 atoms): 146 to 175 s each on 8 vCPUs (Intel Xeon).", "LDA single points in VASP, 2 runs (7 atoms): 216 to 237 s each on 8 vCPUs (AMD EPYC).", "HSE06-D3(BJ) single point in VASP, 4 runs (7 atoms): 691 to 1,468 s each on 32 vCPUs (AMD EPYC).", "r²SCAN+rVV10 single points with spin in VASP, 2 runs (7 atoms): 584 to 590 s each on 8 vCPUs (AMD EPYC).", "r²SCAN+rVV10 single points of the layers, together and alone, in VASP, 2 runs (7 atoms): 270 to 272 s each on 8 vCPUs (AMD EPYC)."]}